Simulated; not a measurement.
{"formula": "CePN3", "space_group": "Cmcm", "property": "spin–orbit splittings at the band edges", "method": {"name": "r²SCAN with spin–orbit coupling", "program": "dft", "known_error": "In our tests on 11 semiconductors with no atom heavier than tellurium, r²SCAN's split-off energies were typically 5% under the measured ones (in Carrier and Wei, arXiv:cond-mat/0403409), while its gaps are usually too narrow, and its spin splittings have had only one test against measurement (Sakano et al., arXiv:1205.3005)."}, "notes": ["The bands, and so the gap, were made self-consistent with spin–orbit coupling, with no atom moved.", "The crystal has an inversion, which with time reversal keeps every level twofold, so no band's spins are split.", "The remaining notes are on the crystal's structure and ground state.", "The gap in r²SCAN is typically 20 to 30% too narrow, by our tests."], "structure": {"cell": {"a": 11.948, "b": 6.876, "c": 9.627}, "sites": [["Ce", "4a", 0, 0, 0], ["Ce", "8e", 0.3278, 0, 0], ["P", "4c", 0, 0.4132, 0.25], ["P", "8g", 0.1251, 0.79, 0.25], ["N", "4c", 0, 0.8914, 0.25], ["N", "8f", 0, 0.3076, 0.1006], ["N", "8g", 0.1135, 0.5509, 0.25], ["N", "16h", 0.1784, 0.156, 0.6024]], "relaxed_in": "r²SCAN", "starting_structure": "a guess, made by putting other elements into another crystal's structure, and relaxing or resizing it with learned potentials"}, "values": {"r²SCAN_gap_without_the_coupling_eV": 1.32, "r²SCAN_gap_with_the_coupling_eV": 1.25, "valence_top_at": "Γ", "conduction_bottom_at": "Γ", "valence_spin_splitting_meV": 0, "valence_spin_splitting_coefficient_α_eV_Å": 0, "conduction_spin_splitting_meV": 0, "conduction_spin_splitting_coefficient_α_eV_Å": 0}, "ground_state": {"method": "r²SCAN", "program": "dft", "energy_above_hull_meV_per_atom": 0, "magnetic_order": "none"}, "notes_on_the_results": {"notes": ["Without the coupling, neither edge is a threefold level that lies clear of the other bands, so no split-off energy is given."]}, "run_times": {"this_property": ["r²SCAN+SOC single point with band energies (30 atoms, 24 k-points, with a search for the band edges over many further k-points): 40 s on 16 vCPUs (Intel Xeon)."]}}